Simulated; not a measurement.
{"formula": "Sr2CrSbO6", "space_group": "C2/m", "property": "altermagnetism and spin splitting", "method": {"name": "r²SCAN+U (U = 1 eV on Cr)", "program": "dft", "known_error": "Its classing of a given order agreed with a second analysis for all 137 antiferromagnets in our tests, so it is as sure as the calculated order and structure."}, "notes": ["These values belong to the calculated collinear order, which may well not be the real one, and another order would have others.", "The values leave out spin–orbit coupling.", "The remaining notes are on the crystal's structure and ground state.", "In our tests on oxides, the gap in r²SCAN with a U missed measured ones by 0.5 eV on average, and was about as often too wide as too narrow.", "r²SCAN+U can choose the wrong magnetic order, or give one to a crystal that really has none."], "structure": {"cell": {"a": 9.649, "b": 5.564, "c": 5.608, "beta": 125.55}, "sites": [["Sr", "4i", 0.2503, 0, 0.7477], ["Cr", "2a", 0, 0, 0], ["Sb", "2d", 0, 0.5, 0.5], ["O", "4i", 0.2514, 0, 0.1993], ["O", "8j", 0.0275, 0.251, 0.2793]], "relaxed_in": "r²SCAN+U (U = 1 eV on Cr)", "starting_structure": "a calculated one from the Materials Project"}, "values": {"is_altermagnet": false, "largest_spin_moment_within_a_sphere_μB": 2.43}, "measured": ["Measured on Sr2CrSbO6 (P-1): ordered moment 2.368 μB (for Cr, 2 K, neutron powder diffraction)."], "ground_state": {"method": "r²SCAN+U", "program": "dft", "energy_above_hull_meV_per_atom": 0, "magnetic_order": "antiferromagnetic"}, "notes_on_the_results": {"notes": ["In the calculated order, spins are opposed in 3/5 of the Cr–Cr pairs at 5.57 Å and in all at 5.61 Å. The real crystal's pattern can be another.", "It isn't an altermagnet, since a translation takes one spin's atoms to the other's, which makes the two spins' bands the same at every k-point. None of the orders that were searched is one."]}}